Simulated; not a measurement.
{"material": "amorphous SiO₂/largely crystalline HfO₂ with an oxide layer of 75% Ca and 25% Ti", "family": "dipole layers between amorphous silica and largely crystalline hafnia", "design": {"dopant": "Ti", "codopant": "Ca", "share": 75}, "added_cations_1e14_per_cm2": {"Ca": 5.44, "Ti": 1.81}, "method": "Learned potentials made this structure. NEP89 quenched the two films, and PET-MAD relaxed them, and then, with every mass set to 25 u, melted the middle of the stack at 5000 K, held it at 3200 K for 4.5 ps, cooled it to 1400 K in 9 ps and then to 100 K, and relaxed it. r²SCAN at 500 eV (PAW, Γ point, dipole correction) then relaxed it for up to 12 steps, towards 0.12 eV/Å. Atoms tagged 0 stayed where the potentials put them, and those tagged 2 moved as one body. The undoped stacks' and crystalline oxides' values were calculated beforehand in the DFT code, with the same PAW files. A threshold shift is the vacuum step of a blank, which is the same stack with a layer of HfO₂, less this stack's.", "check_against_measurements": "This method missed its check: for six elements, differences between mean shifts were 0.32 V off, where 0.25 was allowed and predicting no change gives 0.44. That supports a large change's direction, and not its size. The other quantities are unchecked. No measured shift was compared for Ca. Measured with Ti alone, in other stacks: about +0.25 V for 1 nm of its oxide (Maeng et al., Applied Physics Letters 96, 082905, 2010).", "limits": "There is no silicon channel, gate metal or fixed charge, and the layer was put at the interface by hand. The potentials have no explicit long-range electrostatics. PET-MAD's energies favour large dipoles more than r²SCAN's do, so it probably exaggerates differences between layers. The slab's free faces can set its gap. The melt's height is fixed by an assumed volume for each oxide, which the added thickness mostly repeats.", "note": "This is one small glass. Its step scatters from glass to glass by 0.6 to 1.2 V, depending on the layer, so only the mean of many is a prediction. A state's shares are as the DFT code divides it among the atoms, and another division would give other shares.", "zero_of_the_shifts": "The blank only adds HfO₂ to HfO₂, which should shift nothing, yet its vacuum step lies 0.26 ± 0.05 V from that of the stack with no layer, for an unknown cause. So the zero of these shifts is unsure by about that much, and those from the blank were mostly more negative than the measured ones.", "threshold_shift_of_all_cells_V": {"mean": -0.563, "standard_error": 0.072, "cells": 128, "mean_from_the_stack_with_no_layer": -0.298}, "r2SCAN": {"vacuum_step_hafnia_less_silica_eV": -0.514, "slab_gap_eV": 3.508, "highest_filled_state_shares": {"Si": 0.02, "O": 0.94, "Hf": 0.02, "Ca": 0.01, "Ti": 0.0}, "lowest_empty_state_shares": {"Si": 0.01, "O": 0.2, "Hf": 0.04, "Ca": 0.0, "Ti": 0.75}, "threshold_shift_V": -1.578, "largest_force_left_eV_per_angstrom": 0.068, "dopants": {"Ca": {"effective_coordination_number": 5.09, "oxygen_bond_angstrom": 2.343, "share_of_its_oxygens_on_Si": 0.42, "share_of_its_oxygens_on_Hf": 0.58}, "Ti": {"effective_coordination_number": 4.43, "oxygen_bond_angstrom": 1.855, "share_of_its_oxygens_on_Si": 0.11, "share_of_its_oxygens_on_Hf": 0.67}}, "Si_O_Si_bridges": 43, "oxygens_on_one_Si": 9, "O_O_bonds": 0}, "structure_from_the_learned_potentials": {"cell_angstrom": [10.5, 10.5, 29.0], "elements": "Si O Si Si Si O O O O Si O O Si O O O O O Si O O Si O O Si Si O Si O Si O O O O Si O O Si O Si O O O Si Si O Si Si Si O Si O O O Si O O O O O O O O Si O O O O O Si O O O Hf Hf Hf Hf Hf Hf O Hf O Hf O O O O O Hf Hf O O O O Hf O O O Hf O O O O O Hf O O O O Hf Hf Hf Hf O O O O O O O O Hf O Hf O O O Hf O O O O Hf O O O O Hf O Hf O O Hf O O O O Ca O Ti O Ca Ca Ti O O Ca Ca Ca O O O", "tags": "111101100011101111100011001001100010010001111001001111000110010000110111121221211111212122211222211112121211212212112211112112211122112222221222111111111111111111", "positions_angstrom": [[8.845, 8.652, 12.063], [8.843, 10.249, 12.188], [4.561, 7.932, 9.998], [1.524, 6.918, 9.715], [8.864, 7.868, 6.529], [10.028, 2.044, 11.957], [0.864, 5.556, 9.753], [5.533, 2.681, 6.867], [7.373, 4.471, 6.227], [2.384, 2.802, 9.082], [2.313, 8.284, 16.1], [9.219, 4.012, 10.553], [4.744, 5.631, 11.868], [10.433, 10.126, 8.757], [3.872, 9.376, 9.866], [8.661, 1.181, 9.942], [7.681, 7.816, 12.726], [3.305, 1.654, 9.852], [7.698, 7.526, 9.494], [9.747, 3.645, 5.578], [7.304, 3.575, 8.671], [9.928, 2.061, 5.958], [10.454, 3.83, 19.03], [8.732, 8.304, 10.448], [4.35, 5.27, 8.986], [6.373, 3.944, 7.377], [1.8, 7.692, 11.101], [0.784, 9.171, 7.745], [3.167, 4.187, 8.867], [1.996, 4.769, 13.194], [0.913, 4.18, 12.159], [6.188, 0.344, 5.848], [8.029, 0.079, 7.693], [1.421, 7.861, 8.431], [0.106, 3.314, 11.123], [2.064, 2.247, 7.619], [4.922, 0.519, 8.2], [5.873, 1.152, 12.435], [10.311, 8.581, 6.608], [8.949, 4.845, 6.359], [3.718, 6.763, 9.066], [1.369, 6.292, 13.489], [10.284, 8.16, 12.651], [8.514, 4.555, 9.207], [4.4, 0.46, 9.733], [1.906, 10.106, 7.062], [2.13, 1.106, 6.486], [8.7, 1.22, 11.569], [5.07, 1.144, 6.7], [5.334, 5.141, 7.718], [2.594, 9.406, 14.938], [5.91, 5.64, 12.91], [5.5, 0.553, 10.918], [7.824, 5.926, 9.816], [7.746, 10.481, 6.087], [3.649, 1.097, 5.902], [9.071, 6.394, 5.854], [5.128, 5.03, 10.389], [4.734, 2.054, 13.017], [9.815, 1.931, 7.587], [0.899, 1.515, 5.487], [6.303, 10.394, 13.438], [9.45, 4.824, 7.916], [9.256, 0.728, 8.526], [8.181, 7.773, 8.014], [7.981, 8.925, 5.648], [3.351, 5.012, 12.344], [7.356, 1.92, 12.19], [8.751, 1.072, 5.37], [1.326, 7.709, 12.677], [6.128, 7.95, 9.598], [1.008, 2.824, 9.893], [2.771, 3.727, 19.227], [6.951, 9.268, 23.2], [6.807, 5.729, 19.373], [8.701, 6.684, 22.102], [5.198, 1.433, 22.099], [3.52, 5.484, 19.455], [5.198, 6.682, 22.103], [6.536, 4.405, 15.853], [5.925, 3.123, 17.353], [8.794, 1.275, 14.921], [7.117, 0.051, 15.343], [5.132, 4.717, 18.404], [1.697, 0.063, 23.57], [7.57, 4.109, 18.604], [10.454, 5.276, 21.622], [9.203, 3.48, 16.442], [10.45, 9.271, 23.201], [1.698, 6.683, 22.106], [10.446, 0.025, 21.617], [3.316, 10.349, 18.308], [1.616, 1.195, 19.969], [3.447, 0.02, 21.615], [10.45, 4.019, 23.203], [6.95, 2.546, 21.811], [1.697, 2.869, 23.627], [8.83, 9.423, 15.586], [8.011, 3.156, 14.942], [10.233, 1.197, 17.682], [8.686, 6.48, 19.906], [8.7, 8.12, 23.628], [5.118, 1.452, 19.933], [5.198, 0.061, 23.572], [6.936, 0.028, 19.245], [10.45, 7.801, 21.811], [0.262, 9.342, 17.437], [6.334, 1.912, 15.539], [8.697, 0.062, 23.576], [3.53, 9.17, 19.825], [8.7, 1.433, 22.101], [3.45, 9.269, 23.2], [10.48, 10.43, 19.395], [1.699, 8.123, 23.63], [5.461, 9.182, 19.535], [8.958, 4.382, 13.811], [6.951, 0.019, 21.616], [3.448, 7.795, 21.814], [5.132, 6.551, 20.12], [8.657, 9.469, 19.251], [1.73, 6.319, 20.061], [3.362, 1.833, 19.028], [10.449, 2.553, 21.808], [10.263, 0.224, 15.929], [0.385, 6.601, 17.696], [6.95, 7.796, 21.812], [8.696, 5.311, 23.573], [10.466, 5.637, 19.51], [8.861, 1.379, 19.986], [1.399, 8.89, 19.58], [5.199, 2.869, 23.625], [3.445, 5.268, 21.62], [9.008, 2.694, 18.381], [6.676, 9.875, 17.183], [6.947, 5.27, 21.617], [3.448, 2.546, 21.812], [5.197, 5.31, 23.575], [3.448, 4.018, 23.203], [8.701, 2.87, 23.629], [1.696, 1.435, 22.098], [2.059, 3.963, 14.552], [5.2, 8.12, 23.626], [6.949, 4.017, 23.201], [1.699, 5.312, 23.582], [4.099, 9.928, 15.057], [1.56, 0.178, 15.043], [2.335, 8.708, 13.453], [8.026, 5.589, 12.302], [7.162, 1.704, 18.057], [1.546, 8.028, 17.822], [6.813, 6.879, 17.748], [5.539, 8.253, 13.331], [3.626, 1.961, 14.906], [6.9, 6.266, 15.994], [4.11, 2.332, 17.199], [3.318, 7.488, 18.462], [8.749, 8.119, 17.442], [4.794, 8.666, 17.024], [10.442, 5.185, 15.454], [8.6, 6.506, 15.732], [4.468, 7.284, 11.496], [5.881, 7.583, 15.337]]}, "structure_after_r2SCAN": {"cell_angstrom": [10.5, 10.5, 29.0], "elements": "Si O Si Si Si O O O O Si O O Si O O O O O Si O O Si O O Si Si O Si O Si O O O O Si O O Si O Si O O O Si Si O Si Si Si O Si O O O Si O O O O O O O O Si O O O O O Si O O O Hf Hf Hf Hf Hf Hf O Hf O Hf O O O O O Hf Hf O O O O Hf O O O Hf O O O O O Hf O O O O Hf Hf Hf Hf O O O O O O O O Hf O Hf O O O Hf O O O O Hf O O O O Hf O Hf O O Hf O O O O Ca O Ti O Ca Ca Ti O O Ca Ca Ca O O O", "tags": "111101100011101111100011001001100010010001111001001111000110010000110111121221211111212122211222211112121211212212112211112112211122112222221222111111111111111111", "positions_angstrom": [[8.634, 8.862, 12.021], [8.87, 10.431, 12.202], [4.56, 7.922, 10.002], [1.545, 6.889, 9.678], [8.864, 7.868, 6.529], [10.033, 2.202, 11.963], [0.902, 5.519, 9.681], [5.533, 2.681, 6.867], [7.373, 4.471, 6.227], [2.384, 2.802, 9.082], [2.005, 8.653, 15.882], [9.263, 4.121, 10.539], [4.871, 5.632, 11.921], [10.433, 10.126, 8.757], [3.872, 9.376, 9.913], [8.694, 1.247, 9.924], [7.36, 8.178, 12.641], [3.29, 1.637, 9.84], [7.63, 7.575, 9.463], [9.747, 3.645, 5.578], [7.304, 3.575, 8.671], [9.928, 2.061, 5.958], [10.095, 4.215, 18.768], [8.559, 8.467, 10.417], [4.35, 5.27, 8.986], [6.373, 3.944, 7.377], [1.726, 7.689, 11.061], [0.784, 9.171, 7.745], [3.167, 4.187, 8.867], [2.001, 4.952, 13.212], [1.076, 4.277, 12.079], [6.188, 0.344, 5.848], [8.029, 0.079, 7.693], [1.421, 7.861, 8.431], [0.157, 3.441, 11.107], [2.064, 2.247, 7.619], [4.922, 0.519, 8.2], [5.833, 1.437, 12.322], [10.311, 8.581, 6.608], [8.949, 4.845, 6.359], [3.718, 6.763, 9.066], [1.262, 6.439, 13.45], [10.005, 8.059, 12.507], [8.497, 4.592, 9.211], [4.394, 0.459, 9.733], [1.906, 10.106, 7.062], [2.13, 1.106, 6.486], [8.708, 1.393, 11.543], [5.07, 1.144, 6.7], [5.334, 5.141, 7.718], [2.265, 9.739, 14.692], [6.144, 5.417, 12.819], [5.495, 0.564, 10.923], [7.808, 5.982, 9.81], [7.746, 10.481, 6.087], [3.649, 1.097, 5.902], [9.071, 6.394, 5.854], [5.089, 5.033, 10.4], [4.653, 2.393, 12.687], [9.815, 1.931, 7.587], [0.899, 1.515, 5.487], [6.206, 10.831, 13.494], [9.45, 4.824, 7.916], [9.256, 0.728, 8.526], [8.181, 7.773, 8.014], [7.981, 8.925, 5.648], [3.442, 5.246, 12.532], [7.333, 2.125, 12.03], [8.751, 1.072, 5.37], [1.11, 7.804, 12.575], [6.066, 7.967, 9.45], [1.008, 2.83, 9.89], [2.432, 4.086, 18.893], [6.616, 9.636, 22.914], [6.454, 6.011, 19.084], [8.366, 7.051, 21.815], [4.863, 1.8, 21.812], [3.188, 5.835, 19.161], [4.864, 7.049, 21.816], [6.228, 4.807, 15.692], [5.605, 3.452, 17.113], [8.531, 1.826, 14.876], [6.862, 0.645, 15.438], [4.779, 5.104, 18.067], [1.363, 0.43, 23.283], [7.062, 4.201, 18.566], [10.119, 5.643, 21.335], [8.757, 4.03, 16.289], [10.115, 9.638, 22.914], [1.364, 7.05, 21.819], [10.111, 0.392, 21.33], [2.998, 10.692, 18.06], [1.286, 1.563, 19.696], [3.112, 0.387, 21.328], [10.115, 4.386, 22.916], [6.616, 2.913, 21.524], [1.362, 3.236, 23.34], [8.521, 9.911, 15.423], [7.702, 3.664, 14.674], [9.994, 1.624, 17.449], [8.329, 6.799, 19.611], [8.366, 8.487, 23.342], [4.862, 1.875, 19.584], [4.864, 0.428, 23.285], [6.63, 0.357, 18.981], [10.116, 8.168, 21.524], [-0.036, 9.737, 17.187], [5.925, 2.448, 15.213], [8.362, 0.429, 23.289], [3.22, 9.511, 19.571], [8.366, 1.8, 21.814], [3.115, 9.636, 22.913], [10.169, 10.806, 19.13], [1.364, 8.49, 23.343], [5.147, 9.549, 19.378], [9.01, 4.621, 13.64], [6.616, 0.386, 21.329], [3.114, 8.162, 21.527], [4.819, 6.887, 19.825], [8.35, 9.819, 18.968], [1.399, 6.689, 19.769], [3.042, 2.188, 18.755], [10.114, 2.92, 21.521], [10.001, 0.654, 15.705], [0.014, 6.988, 17.427], [6.616, 8.163, 21.525], [8.362, 5.678, 23.286], [10.127, 6.014, 19.249], [8.461, 1.732, 19.689], [1.063, 9.255, 19.34], [4.865, 3.236, 23.338], [3.111, 5.635, 21.333], [8.683, 3.062, 18.106], [6.295, 10.044, 17.005], [6.612, 5.637, 21.33], [3.114, 2.913, 21.525], [4.862, 5.677, 23.288], [3.113, 4.384, 22.916], [8.366, 3.237, 23.342], [1.362, 1.802, 21.811], [2.01, 4.155, 14.569], [4.865, 8.487, 23.339], [6.615, 4.384, 22.914], [1.364, 5.679, 23.295], [3.787, 10.231, 14.728], [1.266, 0.522, 14.78], [1.967, 8.978, 13.256], [8.184, 6.012, 12.279], [6.976, 1.868, 17.456], [1.205, 8.405, 17.602], [6.564, 7.156, 17.444], [5.216, 8.85, 13.199], [3.518, 2.278, 14.628], [6.558, 6.623, 15.671], [3.817, 2.629, 16.948], [2.987, 7.847, 18.211], [8.434, 8.46, 17.142], [4.421, 8.899, 16.721], [10.2, 5.555, 15.362], [8.262, 6.887, 15.3], [4.612, 7.3, 11.51], [5.308, 7.718, 15.017]]}, "run_times": ["melt and quench of 2 cells with the learned potential PET-MAD, 64 runs (162 atoms): 3,599 to 6,695 s each on 4 vCPUs (AMD EPYC, Intel Xeon).", "r²SCAN relaxation, 128 runs (162 atoms): 122 to 796 s each on 16 vCPUs (AMD EPYC, Intel Xeon).", "HSE06 single point, 4 runs (162 atoms): 448 to 781 s each on 16 vCPUs (AMD EPYC, Intel Xeon)."]}